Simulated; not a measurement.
{"formula": "DyReB4", "space_group": "Pbam", "property": "Bader charges", "method": {"name": "r²SCAN, with Bader's analysis of the density", "program": "our DFT code", "known_error": "In our tests on ten compounds of lanthanides with 4f in the core, our DFT code's charge on the lanthanide was 0.03 to 0.08 e higher than VASP's, and no other element's differed by more."}, "notes": ["Sites are numbered by element in the order of the structure's list, and are given only where an element's atoms differ by 0.05 e or more.", "A Bader charge is not an oxidation state: in a salt it's usually smaller, and in an alloy it also counts how the atoms share the space.", "Our own script averages the atoms' charges, and gives any maximum of the density on a bond between two like atoms of a non-metal or metalloid to those atoms.", "Electrons between the atoms, as in an electride, count as an atom's unless the density has a maximum there.", "The values leave out spin–orbit coupling.", "The remaining notes are on the crystal's structure and ground state.", "Dy is calculated as trivalent, with its 4f electrons held in the core, so their moment and levels are left out. Its PAW file is pslibrary's, regenerated with an added f projector that was set by agreement with VASP.", "The ground state's values with spin–orbit coupling are our DFT code's without it, plus the changes that VASP finds in r²SCAN, since our DFT code can't add it with our PAW files that hold 4f electrons in the core."], "values": {"mean_charges_e": {"Dy": 1.68, "Re": 0.35, "B": -0.51}, "charges_of_unlike_sites_e": {"B1": -0.5, "B2": -0.53, "B3": -0.46, "B4": -0.54}, "mean_basin_volumes_Å3": {"Dy": 13.5, "Re": 14.5, "B": 8.5}}, "structure": {"cell": {"a": 5.957, "b": 11.523, "c": 3.606}, "sites": [["Dy", "4g", 0.1261, 0.1502, 0], ["Re", "4g", 0.1324, 0.4131, 0], ["B", "4h", 0.0231, 0.6919, 0.5], ["B", "4h", 0.1138, 0.5473, 0.5], ["B", "4h", 0.137, 0.9686, 0.5], ["B", "4h", 0.2132, 0.8154, 0.5]], "relaxed_in": "r²SCAN", "starting_structure": "a calculated one from the Materials Project"}, "ground_state": {"method": "r²SCAN", "program": "our DFT code", "energy_above_hull_meV_per_atom": 0, "magnetic_order_without_4f_moments": "none"}, "run_times": {"this_property": ["Our DFT code, r²SCAN single point with Bader charges (24 atoms, 360 k-points): 35 s on 16 vCPUs (AMD EPYC)."]}}